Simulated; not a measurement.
{"formula": "Er(SeO3)Cl", "space_group": "Pnma", "property": "Bader charges", "method": {"name": "r²SCAN, with Bader's analysis of the density", "program": "our DFT code", "known_error": "In our tests on ten compounds of lanthanides with 4f in the core, our DFT code's charge on the lanthanide was 0.03 to 0.08 e higher than VASP's, and no other element's differed by more."}, "notes": ["A Bader charge is not an oxidation state: in a salt it's usually smaller, and in an alloy it also counts how the atoms share the space.", "Our own script averages the atoms' charges, and gives any maximum of the density on a bond between two like atoms of a non-metal or metalloid to those atoms.", "The remaining notes are on the crystal's structure and ground state.", "Er is calculated as trivalent, with its 4f electrons held in the core, so their moment and levels are left out. Its PAW file is pslibrary's, regenerated with an added f projector that was set by agreement with VASP.", "The gap in r²SCAN is usually too narrow, but the 4f levels that are left out, above all Pr's and Tb's, can really lie inside a wide gap, and make the real one narrower still."], "structure": {"cell": {"a": 7.248, "b": 6.869, "c": 8.715}, "sites": [["Er", "4c", 0.1014, 0.25, 0.0386], ["Se", "4c", 0.2107, 0.25, 0.6331], ["Cl", "4c", 0.4332, 0.25, 0.1856], ["O", "4c", 0.2501, 0.25, 0.8222], ["O", "8d", 0.1397, 0.572, 0.0693]], "relaxed_in": "r²SCAN", "starting_structure": "a measured one from the Crystallography Open Database"}, "values": {"mean_charges_e": {"Er": 2.26, "Se": 2.14, "Cl": -0.76, "O": -1.21}, "mean_basin_volumes_Å3": {"Er": 12.9, "Se": 16.3, "Cl": 32.7, "O": 15.5}}, "ground_state": {"method": "r²SCAN", "program": "our DFT code", "energy_above_hull_meV_per_atom": 0, "magnetic_order_without_4f_moments": "none"}, "run_times": {"this_property": ["Our DFT code, r²SCAN single point with Bader charges (24 atoms, 96 k-points): 19 s on 16 vCPUs (AMD EPYC)."]}}